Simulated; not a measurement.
{"formula": "GeTe", "space_group": "Pnma", "property": "lattice thermal conductivity", "of": {"temperature_K": 600}, "method": {"name": "the phonons' Boltzmann equation with three-phonon, four-phonon and isotope scattering, and wave-like tunnelling between branches, on forces from r²SCAN+rVV10", "program": "The DFT code, phono3py 4.13 and FourPhonon 1.3, with our own scripts for the force constants", "known_error": "In our test of r²SCAN+rVV10 near 300 K on 14 crystals of layers or chains, and none of molecules, it was typically a factor of 1.4 from the measured value, and mostly too high."}, "notes": ["The conductivity is a mean over directions, for the perfect lattice as it is at 0 K, whether or not that survives to this temperature.", "The force constants were fitted to the forces in 140 randomly displaced supercells, with Born charges found by perturbation theory with r²SCAN.", "Across weak bonds the value is the least sure: in three layered crystals, other random supercells moved it by 11 to 24%, and the ratio of the best direction to the worst by up to 37%.", "The strongest bonds set the cubic forces' share, which says little of a loosely held atom.", "The carriers' medians are weighted by the heat that each mode carries, and that of the free path needn't be the product of the other two. These medians follow whichever modes still carry the heat, so more scattering can raise them.", "The carriers' speed along a direction is only its part that way, and the figures that name no direction are of the mean.", "Branches are counted from the lowest at each wavevector.", "The phonons' mesh has 1,275 wavevectors, and a listed mode's share of the heat is that of all its equivalent wavevectors together. The modes nearest Γ also stand for the longer waves that the mesh misses, so their shares, and those of the lowest frequencies, depend on the mesh. The four-phonon rates are sampled at random, so the lifetime and share of a mode that is scattered mostly that way can be far off.", "Tunnelling between branches is in the conductivity, and is left out of the shares of the heat and of the medians. Tunnelling isn't calculated again for any figure in grains, with one isotope or without four-phonon scattering.", "The grains' walls are taken to scatter every phonon.", "Wavevectors q are in the reciprocal axes of the conventional cell.", "The values leave out spin–orbit coupling."], "caution": "The crystal's structure or ground state is in some doubt; see the notes after the results.", "structure": {"cell": {"a": 11.815, "b": 4.14, "c": 4.635}, "sites": [["Ge", "4c", 0.1299, 0.25, 0.0945], ["Te", "4c", 0.358, 0.25, 0.9925]], "relaxed_in": "r²SCAN+rVV10", "starting_structure": "a calculated one from the Materials Project"}, "values": {"conductivity_W_per_m_K": 1.4, "conductivity_by_axis_W_per_m_K": {"a": 0.45, "b": 2.6, "c": 1.1}, "isotopically_pure_conductivity_W_per_m_K": 1.4, "conductivity_in_100_nm_grains_W_per_m_K": 1.2, "lattice_thermal_diffusivity_mm2_per_s": 0.96, "isochoric_heat_capacity_MJ_per_m3_K": 1.45, "heat_carriers": {"median_free_path_nm": 9.3, "median_speed_km_per_s": 1.5, "median_lifetime_ps": 5.5, "percent_of_heat_capacity_that_carries_half_the_heat": 3.5}, "heat_carriers_along_the_best_direction": {"median_speed_km_per_s": 1.5, "median_lifetime_ps": 5.6, "percent_of_heat_capacity_that_carries_half_the_heat": 2.5}, "heat_carriers_along_the_worst_direction": {"median_speed_km_per_s": 0.89, "median_lifetime_ps": 6.7, "percent_of_heat_capacity_that_carries_half_the_heat": 0.64}, "frequency_below_which_heat_is_carried_cm-1": {"50%": 41, "90%": 79}, "percent_of_heat_by_frequency_cm-1": {"0 to 10": 4, "10 to 20": 14, "20 to 30": 13, "30 to 40": 17, "40 to 50": 13, "50 to 60": 10, "60 to 70": 12, "70 to 80": 7, "80 to 90": 4, "90 to 100": 1, "over 100": 5}, "percent_of_heat_by_branch": {"1": 18, "2": 15, "3": 13, "4": 9, "5": 13, "6": 7, "7 to 24": 27}, "modes_that_carry_the_most_heat": [{"branch": 4, "at": "q = (1/5, 1/17, 1/15)", "equivalent_wavevectors": 8, "frequency_cm-1": 27, "speed_km_per_s": 3.3, "lifetime_ps": 12, "percent_of_heat": 1.8}, {"branch": 3, "at": "q = (0, 1/17, 0)", "equivalent_wavevectors": 2, "frequency_cm-1": 18, "speed_km_per_s": 3.6, "lifetime_ps": 19, "percent_of_heat": 1.0}, {"branch": 1, "at": "q = (0, 1/17, 1/15)", "equivalent_wavevectors": 4, "frequency_cm-1": 6, "speed_km_per_s": 1.8, "lifetime_ps": 39, "percent_of_heat": 0.9}, {"branch": 4, "at": "q = (0, 1/17, 1/15)", "equivalent_wavevectors": 4, "frequency_cm-1": 26, "speed_km_per_s": 3.3, "lifetime_ps": 11, "percent_of_heat": 0.9}, {"branch": 2, "at": "q = (0, 0, 1/15)", "equivalent_wavevectors": 2, "frequency_cm-1": 11, "speed_km_per_s": 2.2, "lifetime_ps": 43, "percent_of_heat": 0.9}, {"branch": 1, "at": "q = (1/5, 1/17, 1/15)", "equivalent_wavevectors": 8, "frequency_cm-1": 9, "speed_km_per_s": 1.6, "lifetime_ps": 26, "percent_of_heat": 0.8}, {"branch": 3, "at": "q = (1/5, 1/17, 0)", "equivalent_wavevectors": 4, "frequency_cm-1": 20, "speed_km_per_s": 2.9, "lifetime_ps": 13, "percent_of_heat": 0.8}, {"branch": 3, "at": "q = (1/5, 0, 1/15)", "equivalent_wavevectors": 4, "frequency_cm-1": 17, "speed_km_per_s": 2.1, "lifetime_ps": 22, "percent_of_heat": 0.8}], "heat_capacity_weighted_anharmonic_linewidth_percent_of_frequency": 3.0, "that_linewidth_without_four_phonon_scattering_percent": 1.4, "cubic_forces_at_classical_thermal_displacements_percent_of_harmonic": 29, "four_phonon_percent_of_heat_carrying_phonons_scattering": 29, "tunnelling_percent_of_conductivity": 6}, "ground_state": {"method": "r²SCAN+rVV10", "program": "dft", "energy_above_hull_meV_per_atom": 57, "magnetic_order": "none"}, "notes_on_the_results": {"notes": ["The conductivity would be 67% higher without four-phonon scattering, and 9% lower in the relaxation-time approximation. The rise without four-phonon scattering is more than those collisions' share suggests, partly since it rests on modes with little other scattering, which are sampled coarsely.", "Our own correction for the longest sound waves, which phono3py's mesh samples poorly, gives 5% of the conductivity.", "A separate calculation of its harmonic spectrum, by frozen waves, found no imaginary mode at its own wavevectors.", "The remaining notes are on the crystal's structure and ground state.", "Started from a learned potential's guess instead, DFT relaxes the crystal into another form, with space group Pnma and 26.71 Å³ per atom, which is 15 meV per atom lower.", "The crystal lies 57 meV per atom above another structure of this formula, one from Alexandria in space group R-3m.", "Another structure of this formula, one from the Materials Project in space group R3m, lies 32 meV per atom below the crystal.", "In r²SCAN+rVV10, a gap as narrow as this crystal's is often half the real one, or less."]}, "run_times": {"this_property": ["Drawing of randomly displaced supercells: 1 s on 4 vCPUs (AMD EPYC).", "r²SCAN+rVV10 single point, 144 runs: from 10 s (32 atoms, 16 k-points) to 52 s (40 atoms, 48 k-points) on 16 vCPUs (AMD EPYC), summing to 55 min.", "r²SCAN DFPT permittivity and Born charges with their ground state (8 atoms, 168 k-points, further k-points of its own for the field's response): 88 s on 16 vCPUs (AMD EPYC).", "phono3py and FourPhonon, phonon Boltzmann transport with three-phonon scattering and randomly sampled four-phonon processes, after a fit of force constants to given forces (8 atoms, 1,275 three-phonon q-points): 3.0 min on 16 vCPUs (Intel Xeon).", "Together these used 16 vCPU-hours."]}}